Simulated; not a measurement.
{"formula": "BaCuInSn2", "space_group": "Imm2", "property": "Mössbauer parameters", "of": {"nucleus": "119Sn"}, "method": {"name": "r²SCAN", "program": "dft", "known_error": "In our tests its isomer shifts missed 27 measured ones by 0.12 mm/s on average, and its splittings were typically a quarter off, and too large for tin(II)."}, "notes": ["The parameters are for atoms at rest. Velocities are for the γ ray of 23.87 keV. The splitting has the sign of eQVzz, for the excited level's tabulated quadrupole moment Q of −132 mb (Stone, IAEA, INDC(NDS)-0833, 2021). A site's number counts its element's sites in the structure's order.", "The isomer shift is against CaSnO₃ or SnO₂, from the density at the nucleus by a straight line that is fitted to the measured shifts of 27 sites. How well it ranks similar crystals hasn't been tested.", "Spin–orbit coupling is left out, which can move the gradients at and beside In and Sn. In our tests it moved some heavy elements' by next to nothing, and Bi's in Bi₂Se₃ by over half."], "structure": {"cell": {"a": 4.789, "b": 4.914, "c": 11.336}, "sites": [["Ba", "2a", 0, 0, 0], ["Cu", "2a", 0, 0, 0.36], ["In", "2b", 0, 0.5, 0.2593], ["Sn", "2a", 0, 0, 0.5916], ["Sn", "2b", 0, 0.5, 0.7531]], "relaxed_in": "r²SCAN", "starting_structure": "a guess, made by putting other elements into another crystal's structure, and relaxing or resizing it with learned potentials"}, "values": {"sites": {"Sn1": {"isomer_shift_mm_per_s": 2.13, "quadrupole_splitting_mm_per_s": -0.71, "Vzz_1e21_V_per_m2": 8.57, "asymmetry": 0.17, "Vzz_axis": "along b"}, "Sn2": {"isomer_shift_mm_per_s": 2.25, "quadrupole_splitting_mm_per_s": -1.47, "Vzz_1e21_V_per_m2": 17.6, "asymmetry": 0.26, "Vzz_axis": "along b"}}, "mean_isomer_shift_mm_per_s": 2.19}, "ground_state": {"method": "r²SCAN", "program": "dft", "energy_above_hull_meV_per_atom": 2, "magnetic_order": "none"}, "notes_on_the_results": {"notes": ["By Löwdin's projections, Sn1's valence shell holds 1.40 s and 2.77 p electrons, of which the p orbital along the axis of Vzz holds 0.84 electrons, and the two across it 0.96 each on average; Sn2's valence shell holds 1.48 s and 2.67 p electrons, of which the p orbital along the axis of Vzz holds 0.72 electrons, and the two across it 0.97 each on average. These counts move charge from anions to cations, so they compare only between sites with like neighbours, and to about 0.03 electron. In our tests such counts followed large changes of a gradient, but not always those of about 10%. In a few test crystals an s electron was worth about +3.6 mm/s of shift, and a p electron −0.4."]}, "run_times": {"this_property": ["r²SCAN single point with electric field gradients (5 atoms, 3,200 k-points): 28 s on 16 vCPUs (AMD EPYC).", "r²SCAN single point with electric field gradients (5 atoms, 1,600 k-points): 61 s on 4 vCPUs (AMD EPYC).", "r²SCAN single point (5 atoms, 600 k-points): 42 s on 4 vCPUs (AMD EPYC).", "Together these used 14 vCPU-minutes."]}}